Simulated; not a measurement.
{"formula": "Cu4CoS4", "space_group": "I-42m", "property": "band gap", "method": {"name": "HSE06, without phonons or spin–orbit coupling", "program": "dft", "known_error": "In our tests on 44 magnetic insulators of 3d metals, HSE06 missed the measured gap, mostly an edge of absorption, by 0.7 eV on average, and was usually too wide."}, "notes": ["Whether the gap is direct is judged in the zone of the magnetic cell, which is twice as large as the crystal's primitive cell and folds its bands.", "HSE06 can open a false gap in a magnetic chalcogenide, pnictide or intermetallic compound of V, Cr, Fe, Co or Ni that is really a metal, or make a real gap far too wide: in one of our tests three times the measured one.", "The remaining notes are on the crystal's structure and ground state.", "r²SCAN can give a metal moments that are too large, or that the real one lacks, and can choose the wrong order."], "caution": "The crystal's structure or ground state is in some doubt; see the notes after the results.", "values": {"band_gap_eV": 0.13, "gap_type": "indirect", "least_direct_gap_eV": 0.39}, "structure": {"cell": {"a": 5.27, "c": 10.622}, "sites": [["Cu", "4c", 0, 0.5, 0], ["Cu", "4e", 0, 0, 0.2486], ["Co", "2a", 0, 0, 0], ["S", "8i", 0.2494, 0.2494, 0.1246]], "relaxed_in": "r²SCAN", "starting_structure": "a calculated one from the Alexandria database"}, "ground_state": {"method": "r²SCAN", "program": "dft", "energy_above_hull_meV_per_atom": 36, "band_gap_eV": 0.0, "magnetic_order": "antiferromagnetic"}, "notes_on_the_results": {"notes": ["The remaining notes are on the crystal's structure and ground state.", "In its magnetic order, a distortion strains the crystal by up to 0.4% and shifts atoms by up to 0.01 Å, which is averaged out in the structure that is given.", "The ground state's bands, in r²SCAN, touch or overlap only slightly, and that functional can close a real gap."]}, "run_times": {"this_property": ["HSE06 single point with band energies, 2 runs (18 atoms, 60 k-points, spin-polarised): 3.6 min (bands at 6 k-points) and 4.0 min (bands at 5 k-points) on 16 vCPUs (AMD EPYC).", "HSE06 single point with band energies (18 atoms, 60 k-points, bands at 6 k-points, spin-polarised): 1.8 min on 32 vCPUs (AMD EPYC).", "PBEsol+U single point, 4 runs (18 atoms, 12 k-points, spin-polarised): 21 to 36 s each on 4 vCPUs (AMD EPYC), summing to 2.0 min.", "PBEsol+U search for the lowest filling of the orbitals (18 atoms, 12 k-points, spin-polarised, light settings): 3.9 min on 4 vCPUs (AMD EPYC).", "Together these used 3.4 vCPU-hours."]}}